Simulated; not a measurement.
{"formula": "Pd6CuBi", "space_group": "P4/mmm", "property": "Bader charges", "method": {"name": "r²SCAN, with Bader's analysis of the density", "program": "our DFT code", "known_error": "In our tests on over 100 crystals, our DFT code's and VASP's mean charges of an element differed by 0.01 e in the median, and by about 0.3 e at most, in perchlorates, where our DFT code's match a calculation with all the electrons."}, "notes": ["Sites are numbered by element in the order of the structure's list, and are given only where an element's atoms differ by 0.05 e or more.", "A Bader charge is not an oxidation state: in a salt it's usually smaller, and in an alloy it also counts how the atoms share the space.", "Our own script averages the atoms' charges, and gives any maximum of the density on a bond between two like atoms of a non-metal or metalloid to those atoms.", "Electrons between the atoms, as in an electride, count as an atom's unless the density has a maximum there.", "The values leave out spin–orbit coupling."], "structure": {"cell": {"a": 4.036, "c": 7.707}, "sites": [["Pd", "1a", 0, 0, 0], ["Pd", "1b", 0, 0, 0.5], ["Pd", "4i", 0, 0.5, 0.2332], ["Cu", "1c", 0.5, 0.5, 0], ["Bi", "1d", 0.5, 0.5, 0.5]], "relaxed_in": "r²SCAN", "starting_structure": "a calculated one from the Alexandria database"}, "values": {"mean_charges_e": {"Pd": -0.17, "Cu": 0.29, "Bi": 0.71}, "charges_of_unlike_sites_e": {"Pd1": -0.09, "Pd2": -0.23, "Pd3": -0.17}, "mean_basin_volumes_Å3": {"Pd": 16.0, "Cu": 11.6, "Bi": 18.2}}, "ground_state": {"method": "r²SCAN", "program": "our DFT code", "energy_above_hull_meV_per_atom": 39, "magnetic_order": "none"}, "run_times": {"this_property": ["Our DFT code, r²SCAN single point with Bader charges (8 atoms, 720 k-points): 30 s on 4 vCPUs (AMD EPYC)."]}}